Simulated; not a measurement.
{"formula": "Sr2Rh5InB2", "space_group": "P4/mbm", "property": "electric field gradients and quadrupole couplings", "method": {"name": "r²SCAN", "program": "dft", "known_error": "In our tests on 74 crystals, 83 quadrupole couplings of various elements lay typically 10% from the measured ones, and within 25% four times in five, though small ones can be far off."}, "notes": ["The gradients are for atoms at rest. Vzz is the tensor's principal value of largest size. A coupling is the size of eQVzz/h, for the isotope's tabulated quadrupole moment Q (Stone, IAEA, INDC(NDS)-0833, 2021). A site's number counts its element's sites in the structure's order.", "Spin–orbit coupling is left out, which can move the gradients at and beside In. In our tests it moved some heavy elements' by next to nothing, and Bi's in Bi₂Se₃ by over half."], "caution": "Some of these results are doubtful; see the notes after them.", "structure": {"cell": {"a": 10.086, "c": 3.057}, "sites": [["Sr", "4g", 0.1788, 0.6788, 0], ["Rh", "2c", 0, 0.5, 0.5], ["Rh", "8j", 0.0686, 0.2329, 0.5], ["In", "2a", 0, 0, 0], ["B", "4g", 0.3808, 0.8808, 0]], "relaxed_in": "r²SCAN", "starting_structure": "a calculated one from the Alexandria database"}, "values": {"sites": {"Sr": {"Vzz_1e21_V_per_m2": 15.7, "asymmetry": 0.24, "isotope": "87Sr", "quadrupole_coupling_size_MHz": 116, "highest_NQR_line_MHz": 19.2}, "Rh1": {"Vzz_1e21_V_per_m2": -6.23, "asymmetry": 0.13}, "Rh2": {"Vzz_1e21_V_per_m2": 4.59, "asymmetry": 0.63}, "In": {"Vzz_1e21_V_per_m2": 8.73, "asymmetry": 0.0, "Vzz_axis": "along c (towards a neighbouring In)", "isotope": "115In", "quadrupole_coupling_size_MHz": 163, "highest_NQR_line_MHz": 27.2}, "B": {"Vzz_1e21_V_per_m2": 0.35, "asymmetry": 0.5, "isotope": "11B", "quadrupole_coupling_size_MHz": 0.342, "highest_NQR_line_MHz": 0.178}}}, "ground_state": {"method": "r²SCAN", "program": "dft", "energy_above_hull_meV_per_atom": 63, "magnetic_order": "none"}, "notes_on_the_results": {"notes": ["By Löwdin's projections, In's p orbital along the axis of Vzz holds 0.65 electrons, and the two across it 0.80 each on average. These counts move charge from anions to cations, so they compare only between sites with like neighbours, and to about 0.03 electron. In our tests an imbalance of under 0.2 electron followed the gradient poorly.", "At Sr, Rh1, Rh2 and B, a coarser mesh of k-points may change the gradient by up to a quarter, or by 0.04 × 10²¹ V/m² where it is small."]}, "run_times": {"this_property": ["r²SCAN single point with electric field gradients, 2 runs (20 atoms): 16 s (288 k-points) and 21 s (600 k-points) on 16 vCPUs (Intel Xeon).", "r²SCAN single point (20 atoms, 288 k-points): 14 s on 16 vCPUs (AMD EPYC).", "Together these used 14 vCPU-minutes."]}}